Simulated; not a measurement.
{"formula": "Tl3Ce2USe6", "space_group": "C2/m", "property": "band gap", "method": {"name": "HSE06, without phonons or spin–orbit coupling", "program": "dft", "known_error": "We have no test on such magnets, and in our tests on four magnetic dioxides of actinides HSE06 missed the measured gap by 0.3 eV on average."}, "notes": ["Whether the gap is direct is judged in the zone of the magnetic cell, which is twice as large as the crystal's primitive cell and folds its bands.", "Spin–orbit coupling, which is left out, splits a partly filled f shell, and may change this gap markedly.", "The remaining notes are on the crystal's structure and ground state.", "r²SCAN leaves the 4f electron of trivalent Ce at the Fermi level, which can make an insulator a metal. A partly filled 4f shell has several states in r²SCAN, and a calculation can end in one that is up to 0.1 eV per atom above the lowest.", "A partly filled 5f shell has several states in r²SCAN, and a calculation can end in one that is up to 0.1 eV per atom above the lowest, with another gap and another ranking of the magnetic orders.", "The ground state's moments on uranium are the spins alone, without the orbital moments that spin–orbit coupling brings. The real moments on uranium, and their order, may be quite different, or they may vanish.", "r²SCAN puts the filled 5f levels of uranium too high and the empty ones too low, so the real gap may be much wider than r²SCAN's.", "r²SCAN+rVV10 can choose the wrong magnetic order, or give one to a crystal that really has none."], "caution": "The crystal's structure or ground state is in some doubt; see the notes after the results.", "values": {"band_gap_eV": 1.5, "gap_type": "indirect, but nearly direct", "least_direct_gap_eV": 1.53, "band_gap_with_spin_orbit_eV": null}, "structure": {"cell": {"a": 7.455, "b": 12.909, "c": 8.052, "beta": 107.97}, "sites": [["Tl", "2a", 0, 0, 0], ["Tl", "4g", 0, 0.3326, 0], ["Ce", "4h", 0, 0.1666, 0.5], ["U", "2d", 0, 0.5, 0.5], ["Se", "4i", 0.242, 0, 0.7136], ["Se", "8j", 0.2353, 0.3354, 0.7121]], "relaxed_in": "r²SCAN+rVV10", "starting_structure": "a calculated one from the Alexandria database"}, "ground_state": {"method": "r²SCAN+rVV10", "program": "dft", "energy_above_hull_meV_per_atom": 4, "band_gap_eV": 0.7, "band_gap_with_spin_orbit_eV": 0.55, "magnetic_order": "antiferromagnetic", "kind_of_order_is_decided_in_this_method": false}, "notes_on_the_results": {"notes": ["HSE06 was started in more than one way, since it can stay in whichever state of an open shell it begins with.", "The run that is given began from a filling of the orbitals that a search in PBEsol+U had found, with a U on the d or f orbitals in its semilocal first stage alone.", "It ends 5.4 meV per atom below the state that HSE06 reaches from r²SCAN+rVV10's moments alone, on the same structure.", "HSE06 with spin–orbit coupling isn't set up here for magnets. The change that the coupling makes in r²SCAN+rVV10 would leave a gap of 1.35 eV, but what it does to this partly filled shell there needn't hold in HSE06.", "The remaining notes are on the crystal's structure and ground state.", "The magnetic order is undecided, since the states that were compared may fill their orbitals differently.", "The ground state's band edges weren't searched for again with spin–orbit coupling, so its gap with that may be too wide."]}, "run_times": {"this_property": ["HSE06 single point with band energies, 2 runs (24 atoms, 12 k-points, bands at 5 k-points, spin-polarised): 21 to 69 min each on 32 vCPUs (Intel Xeon).", "PBEsol+U single point, 2 runs (24 atoms, 4 k-points, spin-polarised): 72 s to 17 min each on 4 vCPUs (Intel Xeon).", "PBEsol+U search for the lowest filling of the orbitals (24 atoms, 4 k-points, spin-polarised, light settings): 15 min on 4 vCPUs (Intel Xeon).", "Together these used 50 vCPU-hours."]}}